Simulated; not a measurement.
{"formula": "Ba2SiSe4", "space_group": "P2_1/c", "property": "relaxed structure and formation energy", "method": {"name": "r²SCAN+rVV10", "program": "dft"}, "notes": ["A learned potential took the relaxation's first steps, and DFT finished it. No distortion of lower symmetry was looked for, except any that an order of spins or orbitals brings, so the crystal may be unstable against one.", "The hull is built from a list of measured and predicted phases of these elements, in the same method. Most of those were relaxed by a learned potential and then loosely by DFT, which in a few left the potential's cell as it was.", "A label such as Ba1 counts that element's sites, in the structure's order.", "The formation energy is relative to bcc Ba, diamond Si and trigonal Se.", "The gap in r²SCAN+rVV10 is typically 20 to 30% too narrow, by our tests."], "values": {"formation_energy_eV_per_atom": -1.693, "energy_above_hull_meV_per_atom": 25, "cohesive_energy_eV_per_atom": 4.56, "band_gap_eV": 2.65, "gap_is_direct": true, "least_direct_gap_eV": 2.65, "density_g_per_cm3": 4.87, "volume_Å3_per_atom": 30.16, "magnetic_order": "none", "dimensions_of_bonding": 3, "is_polar": false, "nearest_neighbours_Å": {"Si–Se": 2.27, "Ba–Se": 3.18}, "neighbours": {"Ba1": "7 Se at 3.18 to 3.51 Å", "Ba2": "9 Se at 3.29 to 3.88 Å", "Si": "4 Se (2 at 2.27, 1 at 2.29 and 1 at 2.30 Å) [SiSe₄ tetrahedron, angles 105 to 112°]", "Se1, Se2 and Se3": "1 Si at 2.27 to 2.29 Å and 4 Ba at 3.18 to 3.88 Å", "Se4": "1 Si at 2.30 Å and 4 Ba (2 at 3.32, 1 at 3.33 and 1 at 3.37 Å)"}, "shortest_distances_of_other_pairs_Å": {"Ba–Si": 3.88}, "lowest_mixture_of_other_formulas": [{"formula": "BaSiSe3", "space_group": "C2/m", "share_of_atoms": 0.714, "formation_energy_eV_per_atom": -1.331, "structure_is_from": "Alexandria"}, {"formula": "BaSe", "space_group": "Fm-3m", "share_of_atoms": 0.286, "formation_energy_eV_per_atom": -2.395, "structure_is_from": "the Materials Project"}], "energy_above_that_mixture_meV_per_atom": -58}, "measured": ["Measured on Ba2SiSe4 (monoclinic, P21/m): density 4.9 g/cm³ (calculated from X-ray cell)."], "structure": {"cell": {"a": 8.462, "b": 8.95, "c": 12.228, "beta": 114.26}, "sites": [["Ba", "4e", 0.0381, 0.167, 0.3431], ["Ba", "4e", 0.4074, 0.1176, 0.1576], ["Si", "4e", 0.2999, 0.6888, 0.9936], ["Se", "4e", 0.093, 0.6342, 0.4606], ["Se", "4e", 0.2612, 0.0043, 0.6028], ["Se", "4e", 0.2716, 0.6153, 0.809], ["Se", "4e", 0.4366, 0.1981, 0.9017]], "relaxed_in": "r²SCAN+rVV10", "before_relaxation": {"source": "a guess, made by putting other elements into another crystal's structure, and relaxing or resizing it with learned potentials", "space_group": "P2_1/c", "cell": {"a": 8.448, "b": 9.151, "c": 12.249, "beta": 114.25}, "sites": [["Ba", "4e", 0.0382, 0.1579, 0.3411], ["Ba", "4e", 0.4042, 0.1134, 0.1569], ["Si", "4e", 0.2977, 0.689, 0.9936], ["Se", "4e", 0.0889, 0.6396, 0.4649], ["Se", "4e", 0.2632, 0.0023, 0.6024], ["Se", "4e", 0.2681, 0.6215, 0.8075], ["Se", "4e", 0.4378, 0.1996, 0.9019]]}}, "notes_on_the_results": {"notes": ["Through its 7 Se, Ba1 shares faces with 2 Ba, edges with 3 Ba and 3 Si, and corners with 9 Ba and 1 Si. Through its 9 Se, Ba2 shares faces with 4 Ba, edges with 4 Ba and 3 Si, and corners with 7 Ba and 3 Si. Through its 4 Se, Si shares edges with 6 Ba, and corners with 4 Ba.", "The crystal lies 25 meV per atom above another structure of this formula, one from the Materials Project in space group P2_1/m. That structure has a formation energy of −1.718 eV per atom and 30.1 Å³ per atom, and is listed with 14 atoms in its primitive cell. On its own mesh of k-points, that structure's gap is 2.8 eV in r²SCAN+rVV10. The Materials Project or the COD lists a sample in that space group.", "The relaxed crystal is itself among the listed phases, one built by analogy with a form of Ba₂SnSe₄.", "No moments survive from a start with parallel spins.", "The band gap is direct, at Γ."], "on_the_method": {"known_error": "On compounds with a large volume per atom in our tests, it missed measured formation enthalpies by 0.06 eV per atom and volumes by 1.7% on average. Its competing phases and elements may have used any of our builds. Put on one zero, their energies agreed within 0.13 meV per atom in nine of ten, but about one magnetic run in fifty ended in another state."}}, "run_times": {"relaxation_and_ground_state": ["The learned potential PET-MAD, first guess at the structure, which DFT may not use (28 atoms): 14 s on 4 vCPUs (AMD EPYC).", "r²SCAN+rVV10 single point, 2 runs (28 atoms): 10 s (54 k-points) and 29 s (12 k-points, spin-polarised) on 16 vCPUs.", "r²SCAN+rVV10 relaxation (28 atoms, 12 k-points, 6 steps): 11 s on 16 vCPUs (AMD EPYC).", "r²SCAN+rVV10 single point with band energies, 2 runs (28 atoms, 12 k-points): 9 s (bands at 12 k-points) and 34 s (bands at 59 k-points) on 16 vCPUs.", "Together these used 26 vCPU-minutes."]}}